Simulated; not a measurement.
{"formula": "KRu2P2", "space_group": "I4/mmm", "property": "plasma frequency and Fermi velocity", "method": {"name": "r²SCAN", "program": "The DFT code and BoltzTraP2 26.3.1", "known_error": "In our tests on 28 metals, its plasma frequencies missed the measured ones by 13% in the median and were mostly too high, most of all in the magnets Fe and FeSn, at 1.7 and 2.6 times the measured."}, "notes": ["BoltzTraP2 interpolated the bands from 187 irreducible k-points. The sums over the Fermi surface are at 300 K, without spin–orbit coupling. The plasma frequency is Drude's, unscreened. All electrons are taken to have one mean free path λ, which isn't calculated. Correlations that make electrons heavier are left out."], "structure": {"cell": {"a": 4.02, "c": 12.522}, "sites": [["K", "2a", 0, 0, 0], ["Ru", "4d", 0, 0.5, 0.25], ["P", "4e", 0, 0, 0.3388]], "relaxed_in": "r²SCAN", "starting_structure": "a calculated one from the Materials Project"}, "values": {"plasma_frequency_eV": 3.51, "rms_fermi_velocity_1e5_m_per_s": 4.66, "resistivity_times_mean_free_path_1e-16_ohm_m2": 19.2, "lowest_plasma_frequency_eV": 2.37, "highest_plasma_frequency_eV": 3.95, "resistivity_times_mean_free_path_along_best_axis_1e-16_ohm_m2": 15.4, "resistivity_times_mean_free_path_along_worst_axis_1e-16_ohm_m2": 38.0}, "ground_state": {"method": "r²SCAN", "program": "dft", "energy_above_hull_meV_per_atom": 0, "magnetic_order": "none"}, "notes_on_the_results": {"notes": ["The plasma frequency is 3.95 eV in the ab plane and 2.37 along c, with a root mean square of 3.51. On their own k-mesh, these sums have 0.44 states per eV and atom at the Fermi level.", "The resistivity times λ is 15.4 × 10⁻¹⁶ Ω m² in the ab plane and 38.0 along c, with a harmonic mean of 19.2."]}, "run_times": {"this_property": ["r²SCAN single point with band energies, 3 runs (5 atoms, 512 k-points): from 12 s (bands at 87 k-points) to 21 s (bands at 320 k-points) on 4 vCPUs (Intel Xeon), summing to 50 s.", "BoltzTraP2, band interpolation and Boltzmann transport, 2 runs (5 atoms, 6 bands): 3 s (187 irreducible k-points) and 4 s (87 irreducible k-points) on 4 vCPUs (AMD EPYC).", "Together these used 3.8 vCPU-minutes."]}}